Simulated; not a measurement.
{"formula": "Y2Co", "space_group": "C2/m", "property": "electric field gradients and quadrupole couplings", "method": {"name": "r²SCAN", "program": "dft", "known_error": "In our tests on 74 crystals, none a known magnet or with a U, 83 quadrupole couplings lay typically 10% from the measured ones, but small ones can be far off, and in four salts with nearly degenerate d orbitals Fe's Mössbauer splittings were mostly 1.6 to 3 times too large."}, "notes": ["The gradients are for atoms at rest. Vzz is the tensor's principal value of largest size. A coupling is the size of eQVzz/h, for the isotope's tabulated quadrupole moment Q (Stone, IAEA, INDC(NDS)-0833, 2021). A site's number counts its element's sites in the structure's order.", "The gradients are those of the magnetic state, whose order, uneven filling of the orbitals or slight distortion can give a site a gradient or an asymmetry that the structure's symmetry forbids. Where it makes a site's atoms differ, the largest is given. An NQR line leaves out the hyperfine field of that order, which would split it.", "The remaining notes are on the crystal's structure and ground state.", "r²SCAN puts the magnetic metals Cr, Fe and Co too low in energy beside many of their compounds, so one that has been made can seem unstable, most of all where that element is among its competing phases.", "r²SCAN can give a metal moments that are too large, or that the real one lacks, and can choose the wrong order."], "caution": "Some of these results are doubtful; see the notes after them.", "structure": {"cell": {"a": 13.696, "b": 3.534, "c": 6.722, "beta": 110.27}, "sites": [["Y", "4i", 0.0228, 0, 0.256], ["Y", "4i", 0.2783, 0, 0.2452], ["Co", "4i", 0.3879, 0, 0.9566]], "relaxed_in": "r²SCAN", "starting_structure": "a calculated one from the Alexandria database"}, "values": {"sites": {"Y1": {"Vzz_1e21_V_per_m2": 1.84, "asymmetry": 0.27}, "Y2": {"Vzz_1e21_V_per_m2": -2.75, "asymmetry": 0.16}, "Co": {"Vzz_1e21_V_per_m2": -2.79, "asymmetry": 0.59, "Vzz_axis": "at 69° to its shortest bond (to Y)", "isotope": "59Co", "quadrupole_coupling_size_MHz": 28.4, "highest_NQR_line_MHz": 5.85}}}, "ground_state": {"method": "r²SCAN", "program": "dft", "energy_above_hull_meV_per_atom": 72, "magnetic_order": "antiferromagnetic", "kind_of_order_is_decided_in_this_method": false}, "notes_on_the_results": {"notes": ["By Löwdin's projections, Co's d orbitals hold 7.90 electrons, and dxy + dx²−y² − (dxz + dyz)/2 − dz² is +0.02, with z along the axis of Vzz. These counts move charge from anions to cations, so they compare only between sites with like neighbours, and to about 0.03 electron. A positive imbalance makes Vzz more positive, but uneven p orbitals, which aren't counted, often outweigh it.", "At Y1 and Y2, a coarser mesh of k-points may change the gradient by up to a quarter, or by 0.04 × 10²¹ V/m² where it is small.", "The remaining notes are on the crystal's structure and ground state.", "Another structure of this formula, one from Alexandria in space group C2/m too but with its atoms arranged differently, lies 47 meV per atom below the crystal.", "The magnetic order is undecided, since the lowest states are too close to rank with confidence.", "Against the structure on which the magnetic orders were first compared, the lowest one's relaxation strains the crystal by up to 1.7%."]}, "run_times": {"this_property": ["r²SCAN single point with electric field gradients, 2 runs (12 atoms, spin-polarised): 99 s (288 k-points) and 3.5 min (576 k-points) on 16 vCPUs (Intel Xeon).", "r²SCAN single point (12 atoms, 384 k-points, spin-polarised): 2.0 min on 16 vCPUs (Intel Xeon).", "Together these used 1.9 vCPU-hours."]}}